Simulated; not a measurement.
{"material": "amorphous Mg₀.₆Hf₀.₄O₁.₄ on monolayer WS₂", "family": "amorphous insulators on monolayer channels", "design": {"channel": "WS2", "host": "Mg", "guest": "Hf", "share": 0.4, "nitrogen": 0}, "what": "one cell of amorphous Mg₀.₆Hf₀.₄O₁.₄", "formula": "Hf19Mg28O66", "method": "Quenched from the melt with the learned potential PET-MAD, which also gave the vibrations, and relaxed with its cell in r²SCAN (our DFT code). The gap with vibrations is from one snapshot, so its difference from the gap at rest is noisy. A gap is at Γ. It passes over one filled level for every 20 anions, and up to as many empty ones that are spread over fewer than ten atoms. The optical permittivity is from r²SCAN in VASP.", "check_against_measurements": {"summary": "This method failed its check, against 20 barriers for holes by photoemission on MoS₂ and WS₂ of one or more layers. A change of insulator was 1.31 eV off (root mean square), where 0.5 was allowed and predicting no change gives 1.28. The values were 1.0 eV off, and the worst, one each of TiO₂ and ZnO, 2.5 eV. Three changes of channel on silica were 0.95 eV off, against 0.57. Six conduction edges by internal photoemission were from 0.4 eV too low to 1.4 eV too high. These figures are from before hydrogen was tethered to the anions in the melt. The channel's gap, which the barrier for electrons subtracts, is unchecked, as are the density, the permittivity and the bonds.", "properties": {}}, "caveats": ["By our own rule, a cell is partly crystallised if its cations' strongest Bragg peak is over half a perfect crystal's. Glassy ones have 0.15 to 0.4 of it, and some lie between.", "The hybrid's gaps of these glasses can miss those of real films by about 2 eV either way. Silica's is 9.9 eV against a measured 8.9 (Afanas'ev and Stesmans, 2000)."], "quench_ps": 14.4, "partly_crystallised": false, "density_g_cm3": 6.096, "optical_permittivity_zz": 3.383, "gap_ev": {"r2scan": 4.32, "hse06": 5.305, "dielectric_dependent_pbe0": 6.466, "dielectric_dependent_pbe0_with_vibrations": 6.249}, "cations": {"Hf": {"anions_around": 6.053, "median_bond_angstrom": 2.09}, "Mg": {"anions_around": 4.714, "median_bond_angstrom": 2.01}}, "largest_force_left_ev_angstrom": 0.024, "structure_from_learned_potential": {"lattice_angstrom": [[11.154, 0.0, 0.0], [0.0, 11.154, 0.0], [0.0, 0.0, 11.154]], "sites_fractional": [["Mg", 0.3204, 0.4437, 0.9295], ["Hf", 0.6426, 0.7572, 0.7044], ["Hf", 0.3243, 0.1481, 0.2276], ["Hf", 0.8263, 0.4174, 0.0924], ["Mg", 0.1101, 0.0529, 0.7683], ["O", 0.6573, 0.6589, 0.3143], ["O", 0.4172, 0.5799, 0.894], ["O", 0.3239, 0.5333, 0.5613], ["Mg", 0.2137, 0.6308, 0.1599], ["Mg", 0.1915, 0.307, 0.7538], ["O", 0.5957, 0.495, 0.5355], ["O", 0.6241, 0.0507, 0.0728], ["Hf", 0.7792, 0.7811, 0.3757], ["O", 0.4411, 0.2536, 0.5863], ["O", 0.0146, 0.652, 0.8883], ["O", 0.0094, 0.7126, 0.6207], ["O", 0.6823, 0.9249, 0.7533], ["O", 0.8148, 0.0888, 0.8664], ["O", 0.8364, 0.406, 0.5515], ["Hf", 0.1462, 0.7806, 0.8939], ["O", 0.4536, 0.8872, 0.8671], ["Mg", 0.5849, 0.2264, 0.3074], ["Hf", 0.4166, 0.4421, 0.2116], ["Hf", 0.5875, 0.4978, 0.9487], ["O", 0.1757, 0.2807, 0.5777], ["O", 0.9561, 0.2784, 0.144], ["Mg", 0.0592, 0.8613, 0.5467], ["O", 0.4913, 0.0747, 0.3195], ["O", 0.0425, 0.4704, 0.6697], ["Hf", 0.4826, 0.2841, 0.7687], ["O", 0.4049, 0.9719, 0.5752], ["Mg", 0.6052, 0.9867, 0.9061], ["Mg", 0.6962, 0.732, 0.0378], ["O", 0.2805, 0.1489, 0.7646], ["O", 0.6824, 0.3447, 0.0307], ["O", 0.4594, 0.2584, 0.1751], ["O", 0.022, 0.2477, 0.4117], ["Mg", 0.2941, 0.7467, 0.3701], ["O", 0.5218, 0.5624, 0.1071], ["Mg", 0.552, 0.2129, 0.0273], ["O", 0.8513, 0.6254, 0.4351], ["Mg", 0.6944, 0.4179, 0.6556], ["O", 0.468, 0.7241, 0.6725], ["Mg", 0.8911, 0.2811, 0.3079], ["Mg", 0.9815, 0.5868, 0.3111], ["O", 0.0953, 0.521, 0.4344], ["O", 0.6661, 0.2531, 0.7146], ["O", 0.0053, 0.8941, 0.8077], ["O", 0.5093, 0.132, 0.8675], ["Mg", 0.5069, 0.6978, 0.2403], ["Mg", 0.4149, 0.5538, 0.7156], ["O", 0.357, 0.6113, 0.2731], ["O", 0.8749, 0.1357, 0.5804], ["O", 0.5726, 0.4039, 0.3203], ["O", 0.3585, 0.0354, 0.0931], ["O", 0.9328, 0.3879, 0.9486], ["Hf", 0.0233, 0.8722, 0.2287], ["Mg", 0.0997, 0.0854, 0.4171], ["O", 0.0242, 0.226, 0.7478], ["O", 0.2328, 0.6888, 0.7542], ["O", 0.0327, 0.5398, 0.1394], ["O", 0.6938, 0.9336, 0.3189], ["O", 0.1204, 0.0205, 0.2547], ["O", 0.268, 0.7336, 0.0202], ["O", 0.823, 0.8096, 0.9544], ["Mg", 0.9343, 0.2204, 0.8936], ["Mg", 0.1769, 0.3592, 0.4187], ["O", 0.6106, 0.6886, 0.8873], ["Hf", 0.1039, 0.3811, 0.0758], ["Mg", 0.3525, 0.0396, 0.9007], ["Hf", 0.3027, 0.1373, 0.5774], ["O", 0.3325, 0.3686, 0.3502], ["O", 0.469, 0.3532, 0.9527], ["O", 0.6545, 0.0584, 0.5348], ["O", 0.2273, 0.7752, 0.5318], ["O", 0.1371, 0.0186, 0.5829], ["O", 0.9355, 0.9096, 0.408], ["Hf", 0.7034, 0.5066, 0.3959], ["Mg", 0.7483, 0.0467, 0.1894], ["Hf", 0.7374, 0.0963, 0.6904], ["Mg", 0.023, 0.4877, 0.8397], ["O", 0.7826, 0.6465, 0.7026], ["O", 0.2672, 0.4668, 0.1022], ["O", 0.7563, 0.1749, 0.3095], ["Mg", 0.9114, 0.7446, 0.776], ["O", 0.7728, 0.5749, 0.0337], ["O", 0.8837, 0.7445, 0.2218], ["O", 0.136, 0.743, 0.2804], ["O", 0.2666, 0.1366, 0.401], ["O", 0.5469, 0.803, 0.1015], ["O", 0.5749, 0.4547, 0.7723], ["Hf", 0.5397, 0.9474, 0.4448], ["Hf", 0.9818, 0.2923, 0.5877], ["Hf", 0.4434, 0.7411, 0.9652], ["Mg", 0.5028, 0.9595, 0.1723], ["O", 0.2351, 0.9207, 0.8128], ["O", 0.833, 0.4419, 0.2758], ["O", 0.0486, 0.0955, 0.9525], ["O", 0.1554, 0.3923, 0.9069], ["O", 0.3408, 0.3956, 0.7592], ["O", 0.444, 0.8369, 0.3357], ["Hf", 0.9166, 0.9619, 0.9547], ["Hf", 0.328, 0.8351, 0.6761], ["O", 0.0468, 0.8345, 0.0479], ["O", 0.9064, 0.0047, 0.136], ["Hf", 0.1624, 0.5975, 0.5862], ["Mg", 0.0521, 0.123, 0.1276], ["Mg", 0.8011, 0.0547, 0.4343], ["Mg", 0.4382, 0.4146, 0.4903], ["Mg", 0.9036, 0.5724, 0.5903], ["Mg", 0.9318, 0.6797, 0.0471], ["O", 0.6627, 0.8099, 0.5231], ["O", 0.1892, 0.2394, 0.1491]]}, "structure_after_r2scan": {"lattice_angstrom": [[11.279, 0.126, 0.009], [0.126, 11.083, 0.034], [0.009, 0.034, 11.175]], "sites_fractional": [["Mg", 0.3191, 0.4463, 0.9298], ["Hf", 0.6382, 0.7602, 0.7081], ["Hf", 0.3304, 0.1531, 0.2303], ["Hf", 0.8236, 0.4149, 0.0891], ["Mg", 0.1108, 0.0531, 0.7707], ["O", 0.6583, 0.6638, 0.3114], ["O", 0.4152, 0.5815, 0.8899], ["O", 0.3204, 0.5361, 0.5617], ["Mg", 0.2139, 0.6322, 0.1628], ["Mg", 0.1903, 0.31, 0.7528], ["O", 0.593, 0.468, 0.5156], ["O", 0.6253, 0.0535, 0.0754], ["Hf", 0.7807, 0.7812, 0.3795], ["O", 0.4372, 0.2486, 0.59], ["O", 0.0146, 0.6532, 0.8894], ["O", 0.0061, 0.7121, 0.6184], ["O", 0.6813, 0.9259, 0.7583], ["O", 0.821, 0.092, 0.8653], ["O", 0.8394, 0.4028, 0.5658], ["Hf", 0.1455, 0.779, 0.894], ["O", 0.4536, 0.885, 0.8714], ["Mg", 0.5886, 0.2307, 0.2995], ["Hf", 0.4217, 0.448, 0.2087], ["Hf", 0.5849, 0.4974, 0.9395], ["O", 0.1767, 0.2824, 0.5763], ["O", 0.9587, 0.2787, 0.141], ["Mg", 0.0562, 0.863, 0.5477], ["O", 0.4943, 0.0817, 0.3238], ["O", 0.0454, 0.4709, 0.6703], ["Hf", 0.4782, 0.2809, 0.77], ["O", 0.4036, 0.9696, 0.5753], ["Mg", 0.599, 0.9839, 0.9115], ["Mg", 0.6953, 0.7316, 0.0355], ["O", 0.2783, 0.148, 0.7648], ["O", 0.6832, 0.3465, 0.0212], ["O", 0.4591, 0.2607, 0.1699], ["O", 0.0213, 0.2455, 0.4121], ["Mg", 0.2982, 0.7525, 0.3695], ["O", 0.5173, 0.5726, 0.095], ["Mg", 0.5539, 0.2149, 0.0254], ["O", 0.8454, 0.619, 0.4385], ["Mg", 0.6861, 0.4027, 0.6458], ["O", 0.4659, 0.7247, 0.6707], ["Mg", 0.8947, 0.277, 0.3041], ["Mg", 0.973, 0.5769, 0.3109], ["O", 0.0964, 0.5155, 0.4286], ["O", 0.6579, 0.2449, 0.7177], ["O", 0.0064, 0.8945, 0.8089], ["O", 0.5018, 0.1303, 0.8733], ["Mg", 0.5091, 0.7034, 0.239], ["Mg", 0.4048, 0.5581, 0.716], ["O", 0.3627, 0.6151, 0.2724], ["O", 0.8761, 0.1345, 0.5841], ["O", 0.5901, 0.4105, 0.284], ["O", 0.3587, 0.0358, 0.0997], ["O", 0.9319, 0.3908, 0.9475], ["Hf", 0.0233, 0.8697, 0.2308], ["Mg", 0.1037, 0.0855, 0.4173], ["O", 0.028, 0.2265, 0.7489], ["O", 0.2295, 0.6872, 0.7521], ["O", 0.0385, 0.5428, 0.1417], ["O", 0.6925, 0.9328, 0.3188], ["O", 0.1145, 0.018, 0.2598], ["O", 0.2675, 0.7327, 0.0199], ["O", 0.8222, 0.8138, 0.9587], ["Mg", 0.9391, 0.2212, 0.8946], ["Mg", 0.1814, 0.3492, 0.4106], ["O", 0.6096, 0.6869, 0.887], ["Hf", 0.1055, 0.3838, 0.0783], ["Mg", 0.3498, 0.0365, 0.9037], ["Hf", 0.3007, 0.1355, 0.5797], ["O", 0.3432, 0.3697, 0.3499], ["O", 0.4696, 0.3559, 0.9497], ["O", 0.658, 0.0556, 0.5371], ["O", 0.2239, 0.7756, 0.5296], ["O", 0.1392, 0.0178, 0.5837], ["O", 0.9302, 0.9067, 0.4123], ["Hf", 0.7023, 0.5065, 0.3842], ["Mg", 0.7494, 0.0443, 0.1905], ["Hf", 0.7405, 0.093, 0.6928], ["Mg", 0.0234, 0.4892, 0.8401], ["O", 0.7814, 0.6549, 0.7059], ["O", 0.2695, 0.4663, 0.1032], ["O", 0.7585, 0.1758, 0.3084], ["Mg", 0.9104, 0.7484, 0.7775], ["O", 0.779, 0.5777, 0.0397], ["O", 0.8887, 0.7407, 0.2291], ["O", 0.1443, 0.7484, 0.2806], ["O", 0.2648, 0.1435, 0.4016], ["O", 0.5481, 0.8077, 0.1002], ["O", 0.5706, 0.4555, 0.7629], ["Hf", 0.5411, 0.9491, 0.4484], ["Hf", 0.9841, 0.2903, 0.5879], ["Hf", 0.4417, 0.7382, 0.9706], ["Mg", 0.5067, 0.9621, 0.1773], ["O", 0.2353, 0.9182, 0.8137], ["O", 0.84, 0.442, 0.2747], ["O", 0.0522, 0.0931, 0.955], ["O", 0.1557, 0.3926, 0.9094], ["O", 0.3378, 0.3964, 0.7597], ["O", 0.4468, 0.8425, 0.3359], ["Hf", 0.9183, 0.9631, 0.9578], ["Hf", 0.3222, 0.8319, 0.6733], ["O", 0.0467, 0.8326, 0.0499], ["O", 0.9073, 0.0063, 0.1372], ["Hf", 0.1561, 0.5951, 0.5791], ["Mg", 0.0562, 0.1223, 0.1295], ["Mg", 0.8016, 0.0563, 0.4366], ["Mg", 0.427, 0.4098, 0.4997], ["Mg", 0.897, 0.5721, 0.5965], ["Mg", 0.9329, 0.6808, 0.0501], ["O", 0.66, 0.809, 0.5251], ["O", 0.1884, 0.2428, 0.1599]]}, "run_times": ["r²SCAN and HSE06 on the channel in our DFT code, 2 runs (3 to 12 atoms): 22 to 28 s each on 16 vCPUs (AMD EPYC, Intel Xeon).", "melt, quench and vibrations of the glass with PET-MAD, 6 runs (113 atoms): 3,678 to 3,972 s each on 4 vCPUs (AMD EPYC).", "r²SCAN relaxation of the glass in our DFT code, 6 runs (113 atoms): 161 to 482 s each on 16 vCPUs (AMD EPYC, Intel Xeon).", "levels of the glass in our DFT code, once with HSE06 and twice with dielectric-dependent PBE0, 6 runs (113 atoms): 420 to 601 s each on 16 vCPUs (AMD EPYC).", "melt and quench of the film with PET-MAD, 16 runs (137 atoms): 1,039 to 3,076 s each on 4 vCPUs (AMD EPYC, Intel Xeon).", "relaxation of the sheet on the film with PET-MAD and D3, 16 runs (173 atoms): 368 to 714 s each on 4 vCPUs (AMD EPYC).", "r²SCAN+rVV10 relaxation of the stack in our DFT code, 16 runs (173 atoms): 63 to 278 s each on 16 vCPUs (AMD EPYC, Intel Xeon)."]}